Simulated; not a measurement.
{"fragment": "Cp", "formula": "C5H5", "covered_by": "O*, 20 in the cell, or 11.4 a nm²", "abbreviations": {"Cp": "cyclopentadienyl, C5H5"}, "face": "Mo(110)", "about": "Part of a network of reactions for the thermal atomic layer deposition of Mo on itself. The slab was cut from the crystal at rev-vdW-DF2's lattice (a = 3.149 Å), and is 6.7 Å thick, with its lowest 50% of atoms held. In rev-vdW-DF2's tests of this slab with Cl, CO and an adatom, a finer k-mesh than the energies' moved an energy of adsorption by up to 0.03 eV (1.5%), a wider cell (where the site was the same) by 0.02 eV (0.8%), and more held layers by 0.02 eV (0.9%), where the percentages are of those energies' mean size. ", "method": "Plane-wave PAW DFT in our DFT code. rev-vdW-DF2 made the structures and vibrations, from starts that learned potentials proposed, and r²SCAN+rVV10, optB88-vdW and RPBE are single points on those structures. optB88-vdW is close kin to rev-vdW-DF2, so their agreement shows little. RPBE has no dispersion, so it binds large fragments too weakly, to the slab and to each other. A star marks what is adsorbed. Energies are electronic, with no zero-point energy unless they say so. PET-MAD ran with D3 dispersion. The slab is Mo100, with its lowest 50 atoms held, in a cell of 1.75 nm² by 22.5 Å, with a dipole correction. Its k-mesh is 2×2 shifted for structures and 3×3 for energies, which are extrapolated from a Gaussian smearing of 0.2 eV. Each energy had a search for lower electronic states. rev-vdW-DF2's also tested for a magnet, and the other methods have spin only where it found one. In a bond or a structure the slab's atoms are marked (s) and the layer's (l), and z is from the slab's highest atom under the layer alone. Atoms count as bonded within 1.22 times the sum of their covalent radii plus 0.1 Å, and hollows of different stacking aren't told apart. Wavenumbers are with the slab held still, so by the reduced mass the stretch of a bond to one of its atoms is too low, by up to about half where that atom is much the lighter. The layer is held still too, so the stretch of a heavy atom's bond to one of its light atoms can be several times too low. The layer's copies are spectators, and whatever the equation names is added to them. Every structure has that same count, which stay whole on the slab but are arranged anew, and its energy is taken against the layer alone, as its own search arranged it, which needn't be the lowest way. What is added can squeeze the spectators into the rest of a small cell, which can cost more than on a wide face at this coverage. Only a metal atom that is added, bare or in a complex, may bond to spectators, and not if one of its ligands is their like. Any other bond to one counts as another species, and so as another step. Whether such a layer would form, or last at a process's temperature, isn't tested here.", "the_layer_alone_in_rev-vdW-DF2": {"copies_by_their_bonds": {"O to 3 Mo": 16, "O to 4 Mo": 4}}, "known_errors": ["Against 9 binding energies of H, O and small molecules on Ru, Rh and Ir, derived from measurements, the mean absolute error was 0.33 eV (29% of the mean size) in rev-vdW-DF2, 0.49 (43%) in r²SCAN+rVV10, 0.33 (29%) in optB88-vdW and 0.29 (25%) in RPBE. In rev-vdW-DF2, all of them were too strong. RPBE's error is mostly that of NH₃ and two alkanes, which it binds too weakly or not at all. In rev-vdW-DF2, 7 differences between them of over 0.2 eV (0.61 on average) were 25% off, and 100% had the right sign. So rev-vdW-DF2 missed our pass mark (0.2 eV and 25%, with differences under 50% off and 85% right in sign). Trends between faces are barely tested. No measured case had a halogen, a precursor or a large ligand, or was on Mo or a compound.", "That check is of clean faces. Among spectators only two values were checked, water's binding among O on Ru and CO's barrier to burning among O on Rh (with 0.44 of a layer, against the measured 0.5), and the mean absolute error was 0.18 eV (20% of the mean size) in rev-vdW-DF2, 0.33 (37%) in r²SCAN+rVV10, 0.18 (21%) in optB88-vdW and 0.27 (30%) in RPBE. These are too few for a pass.", "A lower arrangement may exist. A fragment that is no step's reactant has seldom had such a start.", "Of 161 random states and tops on covered faces, a search twice as long from another seed found one lower by over 0.1 eV for 29 (18%), by 1.12 eV at most, and only a higher one for 25. It found one for 1 of the 2 that had none.", "In 14 random cases with no spin in the narrower cells, VASP's r²SCAN+rVV10 gave the saddles' heights over their two ends within 0.008 eV of this program's on average (1.0% of their mean size), and 0.04 eV at worst."], "search": "The learned potential PET-MAD relaxed 73 starts, and then 32 changes to the lowest. Another learned potential relaxed the lowest again. DFT relaxed 4 of the proposed structures.", "reaction": "5 CH4(g) → (Cp)* + 7.5 H2(g)", "its_energy_eV": {"covered": {"rev-vdW-DF2": 4.44, "r²SCAN+rVV10": 4.92, "optB88-vdW": 4.43, "RPBE": 6.48, "range": "2.05 eV, 40% of their mean size (0.49 eV without RPBE)", "signs": "agree"}, "clean": {"rev-vdW-DF2": 3.5, "r²SCAN+rVV10": 4.03, "optB88-vdW": 3.63, "RPBE": 5.33}}, "rise_from_the_clean_face_eV": {"rev-vdW-DF2": 0.93, "r²SCAN+rVV10": 0.89, "optB88-vdW": 0.8, "RPBE": 1.15, "range": "0.35 eV, 37% of their mean size (0.13 eV without RPBE)", "signs": "agree"}, "in_rev-vdW-DF2": {"bonded": "C to 1 Mo (×5)", "bonded_on_the_clean_face": "C to 2 Mo (×4); C to 1 Mo", "bonds_to_the_slab_Å": {"C1–Mo(s)": [2.35], "C3–Mo(s)": [2.39], "C5–Mo(s)": [2.41], "C7–Mo(s)": [2.4], "C9–Mo(s)": [2.36]}, "own_bonds_Å": {"C1–C3": 1.43, "C3–C5": 1.43, "C5–C7": 1.43, "C1–C9": 1.43, "C7–C9": 1.43}, "bader_charge_e": -0.24, "bader_charges_e": {"C1": -0.15, "C3": -0.13, "C5": -0.16, "C7": -0.17, "C9": -0.17}, "work_function_eV": {"the_layer_alone": 6.07, "with_it": 5.43}, "wavenumbers_cm-1": "64 95 142 252 306 311 566 569 792 799 823 826 863 909 922 972 985 1037 1044 1081 1232 1329 1336 1383 1391 3098 3104 3119 3122 3132", "to_the_nearest_spectators_Å": ["H8–O(l) 2.23", "H2–O(l) 2.36", "H10–O(l) 2.62"], "structure_Å": "C1 0.00 0.00 2.35; H2 1.05 -0.23 2.50; C3 -0.59 1.31 2.38; H4 -0.06 2.24 2.53; C5 -2.01 1.15 2.38; H6 -2.73 1.95 2.54; C7 -2.30 -0.25 2.36; H8 -3.29 -0.69 2.50; C9 -1.06 -0.96 2.35; H10 -0.94 -2.04 2.51; Mo(s) -1.15 0.24 0.32; O(l) -4.75 -1.19 0.89; O(l) 2.89 -0.81 1.14; O(l) 0.96 -3.18 1.12"}, "notes": ["Some of the clean face's values are from a cell of another width."], "run_times": ["a search for a fragment's layers with the learned potential PET-MAD (137 atoms): 3,365 s on 16 vCPUs (AMD EPYC).", "anneals by molecular dynamics, and relaxations with a learned potential, and not DFT (120 atoms): 127 s on one shared H100.", "relaxations with a learned potential, and not DFT, 2 runs (120 to 130 atoms): 2 s each on one shared H100.", "rev-vdW-DF2 relaxation of a slab in our DFT code, 9 runs (120 to 130 atoms): 97 to 1,194 s each on 16 vCPUs (AMD EPYC, Intel Xeon).", "rev-vdW-DF2 single point on a slab in our DFT code, with a search for lower electronic states, 3 runs (120 to 130 atoms): 46 to 464 s each on 16 vCPUs (AMD EPYC).", "a search for a fragment's poses with the learned potential PET-MAD (110 atoms): 443 s on 16 vCPUs (AMD EPYC).", "a search for a fragment's poses among spectators with the learned potential PET-MAD (130 atoms): 348 s on 16 vCPUs (AMD EPYC).", "r²SCAN+rVV10 single point on a slab in our DFT code, with a search for lower electronic states, 2 runs (120 to 130 atoms): 319 to 373 s each on 16 vCPUs (AMD EPYC).", "optB88-vdW single point on a slab in our DFT code, with a search for lower electronic states, 2 runs (120 to 130 atoms): 115 to 244 s each on 16 vCPUs (AMD EPYC, Intel Xeon).", "RPBE single point on a slab in our DFT code, with a search for lower electronic states, 2 runs (120 to 130 atoms): 115 to 122 s each on 16 vCPUs (AMD EPYC, Intel Xeon).", "rev-vdW-DF2 force constants of an adsorbate by finite differences in our DFT code, 2 runs (130 atoms): 1,333 to 2,107 s each on 16 vCPUs (AMD EPYC, Intel Xeon)."]}